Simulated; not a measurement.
{"material": "Hf0.5Zr0.5O2 with Sb on 12.5% of the cation sites and compensating vacancies on 3.12% of the O sites, stress-free", "series": ["Hf0.5Zr0.5O2 with 4 X on cation sites and 2 anion vacancies, in a cell of 32 formula units, stress-free: the element X changes", "Hf0.5Zr0.5O2 with 2n Sb on cation sites and n anion vacancies, in a cell of 32 formula units, stress-free: the number n changes", "Fluorite oxides with 4 Sb on cation sites and 2 anion vacancies, in a cell of 32 formula units, stress-free: the host changes"], "method": "Plane-wave PAW DFT in our DFT code, with static nuclei, in a neutral periodic cell of 32 formula units, Hf14Zr14Sb4O62. Structures were searched with the learned potential PET-MAD, which also proposed the steps, and relaxed on r²SCAN+rVV10's forces at the k-point (¼, ¼, ¼). Values in r²SCAN, PBEsol and LDA are each relaxed again in that functional, on its own lattice, and HSE06's are single points on the r²SCAN+rVV10 structures. Energies, gaps and charges are taken on four k-points that include Γ, after a search for lower electronic states, which also tries spin in the main method, and in the others if the gap is narrow. A gap is between the last filled and the first empty level there, a defect's included. The smooth cutoff is centred at 570 eV, or 510 eV in HSE06. The cell's edges are free and its angles held, but for the monoclinic phase's own. The polar phase's long axis is a, its polar and spacer layers alternate along b, and its polar axis is c. Space groups are those of the pure oxides. Each phase was tested for a plateau by relaxing its atoms further, towards 0.001 eV/Å, and then its cell if they moved, and any fall of over 0.5 meV per formula unit was kept. The cations are in one fixed quasi-random arrangement. Coordinations are Hoppe's effective ones, with their weighted bond lengths. PET-MAD tried each compensating vacancy or guest anion on each site in turn, separately in each stress-free phase. With several such vacancies that reaches only a few of their arrangements, so a phase's lowest one may lie several to tens of meV per formula unit under the one that is given. The search for the tetragonal phase leans against forms in which Hf and Zr lose their eighth bond, and of two searches for a sevenfold phase, one that keeps it whole is preferred to one that half collapses. Two cells' levels are lined up by the mean electrostatic potential at their O atoms. There is no vibrational, surface or interface energy.", "known_errors": ["The checks against measurements give mean differences, for r²SCAN+rVV10 unless another method is named. Our marks were set beforehand. A value's is in brackets, and changes between compositions or stresses have to be within 50% of their size, with 80% going the right way.", "The polar phase's lattice constants, against measured ones of HfO2 with Ce, Y or Zr and of ZrO2: 0.6% off on 16 values (mark 1%). This met our marks.", "The HSE06 gap, against a film of Hf0.5Zr0.5O2: 6% too high on 1 value (mark 10%). This met our marks.", "The tetragonal phase's energy over the monoclinic's at 0 K, against the heats of that change in hot HfO2 and ZrO2: 28% too high on 2 values (mark 30%); the change is 98% off. This missed our marks.", "Whether the dopants with which one lab found a high remanent polarisation (Y, La, Sr, Ba, Nd, Sm and Er) favour polar over monoclinic HfO2, at 6.25%, more than those with a low one (Al, Ga, In, Mg, Co and Ni): 42 of 42 pairs go the right way. This met our marks. The order within either group wasn't tested.", "Which way HfO2's phases move with more Y, Sr, Ba, Mg or Ce, against experiment: 5 of 6 go the right way. This met our marks. The wrong one is Mg's.", "Other dopants weren't checked, nor the effects of vacancies or strain.", "VASP's r²SCAN+rVV10 differs by 6% on 23 energies (of 36 meV per formula unit on average).", "In undoped crystals, on 33 energies (of 47 meV per formula unit on average), the differences from the RPA are 6% for r²SCAN+rVV10, 33% for r²SCAN, 13% for PBEsol, 35% for LDA and 50% for HSE06.", "A doped cell's stress-free phases are searched twice, the second time harder. So a lower form may remain.", "Another quasi-random arrangement of the dopants changed 84 energies between phases by 24% on average, and 28 meV per formula unit at most."], "doubts": ["Some of these results are doubtful; see the notes after them."], "energy_over_the_polar_phase_meV_per_formula_unit": {"monoclinic (P2₁/c)": {"r²SCAN+rVV10": -18.9, "r²SCAN": -34.0, "PBEsol": -31.0, "LDA": -19.7, "HSE06": -47.7, "methods_agree_on_the_sign": "yes"}, "antipolar orthorhombic (Pbca)": {"r²SCAN+rVV10": 15.6, "r²SCAN": 21.1, "PBEsol": 13.6, "LDA": 9.7, "HSE06": 23.5, "methods_agree_on_the_sign": "yes"}, "tetragonal (P4₂/nmc)": {"r²SCAN+rVV10": -16.1, "r²SCAN": -11.5, "PBEsol": -14.9, "LDA": -24.8, "HSE06": -13.3, "methods_agree_on_the_sign": "yes"}, "non-polar orthorhombic (Pbcn)": {"r²SCAN+rVV10": 62.6, "r²SCAN": 30.9, "PBEsol": 58.6, "HSE06": 10.8, "methods_agree_on_the_sign": "yes among these, but there is no value in LDA"}}, "lowest_of_these": {"r²SCAN+rVV10": "monoclinic", "r²SCAN": "monoclinic", "PBEsol": "monoclinic", "LDA": "tetragonal", "HSE06": "monoclinic"}, "r²SCAN+rVV10_over_the_polar_phase_in_two_other_quasi_random_arrangements_searched_once_meV_per_formula_unit": [{"monoclinic": -16.8, "antipolar": 0.5, "tetragonal": 15.4, "Pbcn": 57.7}, {"monoclinic": -47.4, "antipolar": -7.2, "tetragonal": -5.9, "Pbcn": 75.8}], "changes": {"from": "Hf0.5Zr0.5O2, stress-free", "the monoclinic (P2₁/c) phase's energy over the polar phase's, in meV per formula unit": {"r²SCAN+rVV10": 20.0, "r²SCAN": 21.7, "PBEsol": 25.4, "LDA": 24.5, "HSE06": 17.9, "methods_agree_on_the_sign": "yes"}, "the antipolar orthorhombic (Pbca) phase's energy over the polar phase's, in meV per formula unit": {"r²SCAN+rVV10": 32.4, "r²SCAN": 34.1, "PBEsol": 27.6, "LDA": 25.6, "HSE06": 34.0, "methods_agree_on_the_sign": "yes"}, "the tetragonal (P4₂/nmc) phase's energy over the polar phase's, in meV per formula unit": {"r²SCAN+rVV10": -70.0, "r²SCAN": -67.9, "PBEsol": -65.4, "LDA": -64.0, "HSE06": -67.5, "methods_agree_on_the_sign": "yes"}, "the non-polar orthorhombic (Pbcn) phase's energy over the polar phase's, in meV per formula unit": {"r²SCAN+rVV10": -25.7, "r²SCAN": -15.6, "PBEsol": -26.9, "HSE06": -8.7, "methods_agree_on_the_sign": "yes among these, but there is no value in LDA"}, "the polar phase's gap, in eV": {"r²SCAN+rVV10": -1.89, "r²SCAN": -1.77, "PBEsol": -1.72, "LDA": -1.83, "HSE06": -2.3, "methods_agree_on_the_sign": "yes"}, "the polar phase's last filled and first empty levels, in eV": {"HSE06": [1.81, -0.49]}}, "phases": {"polar orthorhombic (Pca2₁)": {"search": "PET-MAD relaxed 203 starts, of which 188 kept this phase, and r²SCAN+rVV10 refined 13.", "r²SCAN+rVV10": {"a_b_c_A": [5.321, 5.071, 5.094], "volume_per_cation_site_A3": 34.37, "by_element": {"Sb": {"coordination": 4.7, "bond_A": 2.142, "bader_charge_e": 2.01}, "Hf": {"coordination": 6.5, "bond_A": 2.123, "bader_charge_e": 2.73}, "Zr": {"coordination": 6.4, "bond_A": 2.134, "bader_charge_e": 2.68}, "O": {"coordination": 3.2, "bond_A": 2.13, "bader_charge_e": -1.35}}, "mean_anion_shifts_from_fluorite_A": {"tetragonal_along_a": 0.383, "polar_along_c": 0.235, "antipolar_along_c": 0.275}, "rms_shift_from_the_pure_phase_A": 0.17}, "r²SCAN": {"a_b_c_A": [5.345, 5.085, 5.112]}, "PBEsol": {"a_b_c_A": [5.31, 5.068, 5.09]}, "LDA": {"a_b_c_A": [5.257, 5.03, 5.046]}, "gap_eV": {"r²SCAN+rVV10": 2.69, "r²SCAN": 2.81, "PBEsol": 2.31, "LDA": 2.22, "HSE06": 3.42}, "lowest_sites_found": [{"what": "anion vacancy", "bonded_sites": ["Hf", "Sb", "Zr"], "nearest_dopant_A": 2.0, "nearest_vacancy_A": 5.3}, {"what": "anion vacancy", "bonded_sites": ["Hf", "Sb", "Sb", "Zr"], "nearest_dopant_A": 2.1, "nearest_vacancy_A": 5.3}]}, "monoclinic (P2₁/c)": {"search": "PET-MAD relaxed 171 starts, of which 171 kept this phase, and r²SCAN+rVV10 refined 13.", "r²SCAN+rVV10": {"a_b_c_A": [5.382, 5.16, 5.173], "angles_deg": [90.0, 90.0, 98.6], "volume_per_cation_site_A3": 35.51, "by_element": {"Sb": {"coordination": 4.2, "bond_A": 2.098, "bader_charge_e": 1.99}, "Hf": {"coordination": 6.4, "bond_A": 2.116, "bader_charge_e": 2.72}, "Zr": {"coordination": 6.5, "bond_A": 2.136, "bader_charge_e": 2.69}, "O": {"coordination": 3.3, "bond_A": 2.127, "bader_charge_e": -1.35}}}, "r²SCAN": {"a_b_c_A": [5.402, 5.182, 5.182], "angles_deg": [90.0, 90.0, 98.7]}, "PBEsol": {"a_b_c_A": [5.369, 5.159, 5.181], "angles_deg": [90.0, 90.0, 99.0]}, "LDA": {"a_b_c_A": [5.313, 5.111, 5.148], "angles_deg": [90.0, 90.0, 99.0]}, "gap_eV": {"r²SCAN+rVV10": 2.38, "r²SCAN": 2.52, "PBEsol": 2.07, "LDA": 1.96, "HSE06": 3.05}, "last_filled_and_first_empty_levels'_shifts_from_the_polar_phase_eV": {"HSE06": [0.16, -0.21]}, "lowest_sites_found": [{"what": "anion vacancy", "bonded_sites": ["Hf", "Hf", "Sb", "Sb"], "nearest_dopant_A": 2.2, "nearest_vacancy_A": 2.7}, {"what": "anion vacancy", "bonded_sites": ["Hf", "Sb", "Sb", "Zr"], "nearest_dopant_A": 2.2, "nearest_vacancy_A": 2.7}]}, "antipolar orthorhombic (Pbca)": {"search": "PET-MAD relaxed 171 starts, of which 171 kept this phase, and r²SCAN+rVV10 refined 13.", "r²SCAN+rVV10": {"a_b_c_A": [5.252, 5.063, 5.118], "volume_per_cation_site_A3": 34.03, "by_element": {"Sb": {"coordination": 4.8, "bond_A": 2.16, "bader_charge_e": 2.01}, "Hf": {"coordination": 6.6, "bond_A": 2.128, "bader_charge_e": 2.73}, "Zr": {"coordination": 6.7, "bond_A": 2.146, "bader_charge_e": 2.69}, "O": {"coordination": 3.3, "bond_A": 2.138, "bader_charge_e": -1.35}}}, "r²SCAN": {"a_b_c_A": [5.265, 5.081, 5.135]}, "PBEsol": {"a_b_c_A": [5.245, 5.061, 5.113]}, "LDA": {"a_b_c_A": [5.203, 5.02, 5.069]}, "gap_eV": {"r²SCAN+rVV10": 2.49, "r²SCAN": 2.59, "PBEsol": 2.21, "LDA": 2.11, "HSE06": 3.22}, "last_filled_and_first_empty_levels'_shifts_from_the_polar_phase_eV": {"HSE06": [0.16, -0.04]}, "lowest_sites_found": [{"what": "anion vacancy", "bonded_sites": ["Hf", "Hf", "Sb", "Sb"], "nearest_dopant_A": 2.2, "nearest_vacancy_A": 2.6}, {"what": "anion vacancy", "bonded_sites": ["Hf", "Sb", "Sb", "Zr"], "nearest_dopant_A": 2.2, "nearest_vacancy_A": 2.6}]}, "tetragonal (P4₂/nmc)": {"search": "PET-MAD relaxed 187 starts, of which 181 kept this phase, and r²SCAN+rVV10 refined 18.", "r²SCAN+rVV10": {"a_b_c_A": [5.235, 5.117, 5.08], "volume_per_cation_site_A3": 34.02, "by_element": {"Sb": {"coordination": 4.1, "bond_A": 2.1, "bader_charge_e": 2.0}, "Hf": {"coordination": 6.5, "bond_A": 2.129, "bader_charge_e": 2.73}, "Zr": {"coordination": 6.5, "bond_A": 2.144, "bader_charge_e": 2.69}, "O": {"coordination": 3.2, "bond_A": 2.135, "bader_charge_e": -1.35}}, "rms_shift_from_the_pure_phase_A": 0.3, "share_of_Hf_and_Zr_with_eight_bonds_of_those_that_vacancies_allow": 0.48}, "r²SCAN": {"a_b_c_A": [5.257, 5.13, 5.091]}, "PBEsol": {"a_b_c_A": [5.219, 5.109, 5.077]}, "LDA": {"a_b_c_A": [5.16, 5.067, 5.039]}, "gap_eV": {"r²SCAN+rVV10": 3.04, "r²SCAN": 3.08, "PBEsol": 2.76, "LDA": 2.71, "HSE06": 3.83}, "last_filled_and_first_empty_levels'_shifts_from_the_polar_phase_eV": {"HSE06": [-0.03, 0.38]}, "lowest_sites_found": [{"what": "anion vacancy", "bonded_sites": ["Hf", "Sb", "Zr", "Zr"], "nearest_dopant_A": 2.1, "nearest_vacancy_A": 6.5}, {"what": "anion vacancy", "bonded_sites": ["Hf", "Sb", "Sb", "Zr"], "nearest_dopant_A": 2.1, "nearest_vacancy_A": 6.5}]}, "non-polar orthorhombic (Pbcn)": {"search": "PET-MAD relaxed 331 starts, of which 128 kept this phase, and r²SCAN+rVV10 refined 11.", "r²SCAN+rVV10": {"a_b_c_A": [5.665, 4.991, 5.208], "volume_per_cation_site_A3": 36.81, "by_element": {"Sb": {"coordination": 4.9, "bond_A": 2.164, "bader_charge_e": 2.03}, "Hf": {"coordination": 5.7, "bond_A": 2.077, "bader_charge_e": 2.73}, "Zr": {"coordination": 5.7, "bond_A": 2.092, "bader_charge_e": 2.69}, "O": {"coordination": 2.9, "bond_A": 2.091, "bader_charge_e": -1.35}}}, "r²SCAN": {"a_b_c_A": [5.723, 4.981, 5.239]}, "PBEsol": {"a_b_c_A": [5.676, 4.983, 5.209]}, "gap_eV": {"r²SCAN+rVV10": 2.6, "r²SCAN": 2.66, "PBEsol": 2.35, "HSE06": 3.32}, "last_filled_and_first_empty_levels'_shifts_from_the_polar_phase_eV": {"HSE06": [0.11, 0.0]}, "lowest_sites_found": [{"what": "anion vacancy", "bonded_sites": ["Hf", "Sb", "Sb"], "nearest_dopant_A": 2.0, "nearest_vacancy_A": 7.0}, {"what": "anion vacancy", "bonded_sites": ["Hf", "Sb", "Zr"], "nearest_dopant_A": 2.0, "nearest_vacancy_A": 7.0}]}}, "r²SCAN+rVV10_structure_of_the_polar_phase": {"cell_A": [[10.642, 0.0, 0.0], [0.0, 10.142, 0.0], [0.0, 0.0, 10.189]], "fractional_positions": {"Sb": "0.0124 0.9971 0.0065; 0.2270 0.5041 0.2560; 0.5263 0.5027 0.5159; 0.4820 0.7499 0.7424", "Hf": "0.0157 0.0136 0.4923; 0.9801 0.2378 0.7516; 0.0181 0.5042 0.5032; 0.9817 0.7402 0.2485; 0.2692 0.2406 0.4982; 0.2599 0.7554 0.4871; 0.5008 0.2418 0.2589; 0.4846 0.2382 0.7529; 0.5141 0.5130 0.9916; 0.4858 0.7419 0.2481; 0.7320 0.0104 0.7515; 0.7604 0.2417 0.0026; 0.7686 0.2396 0.5013; 0.7603 0.7413 0.9975", "Zr": "0.9801 0.2455 0.2491; 0.0091 0.5108 0.0019; 0.9899 0.7523 0.7558; 0.2374 0.0196 0.2432; 0.2344 0.0101 0.7424; 0.2619 0.2378 0.9844; 0.2266 0.4930 0.7602; 0.2665 0.7395 0.9937; 0.5121 0.0067 0.0044; 0.5167 0.0061 0.5002; 0.7373 0.0057 0.2501; 0.7306 0.5137 0.2498; 0.7446 0.5020 0.7584; 0.7739 0.7437 0.5003", "O": "0.1439 0.1644 0.1292; 0.1140 0.1474 0.3712; 0.1351 0.1392 0.6143; 0.1337 0.1657 0.8542; 0.0500 0.4188 0.1868; 0.1798 0.4051 0.4319; 0.0641 0.4038 0.6810; 0.1783 0.4130 0.9444; 0.1352 0.6513 0.1253; 0.1077 0.6366 0.3720; 0.1750 0.6259 0.6171; 0.1100 0.6382 0.8721; 0.0681 0.9102 0.1779; 0.1783 0.9117 0.4125; 0.0702 0.9044 0.6612; 0.1805 0.8970 0.9052; 0.3875 0.1431 0.1256; 0.3674 0.1052 0.3725; 0.3873 0.1121 0.6229; 0.3670 0.0997 0.8743; 0.4271 0.3379 0.4180; 0.3214 0.3441 0.6720; 0.4233 0.3469 0.9229; 0.3998 0.6303 0.1053; 0.3439 0.6351 0.3523; 0.3600 0.6022 0.8639; 0.3263 0.8689 0.1512; 0.4324 0.8454 0.4235; 0.3176 0.8495 0.6587; 0.4341 0.8432 0.9093; 0.6360 0.1420 0.1284; 0.6198 0.1420 0.3786; 0.6376 0.1479 0.6284; 0.6070 0.1447 0.8814; 0.5506 0.4108 0.1723; 0.6708 0.4027 0.4257; 0.5711 0.4030 0.6891; 0.6788 0.4081 0.9326; 0.6370 0.6414 0.1212; 0.6171 0.6510 0.3683; 0.6739 0.6133 0.6114; 0.6184 0.6467 0.8717; 0.5680 0.9109 0.1800; 0.6849 0.9104 0.4334; 0.5673 0.9185 0.6818; 0.6815 0.9135 0.9319; 0.8779 0.1102 0.1278; 0.8660 0.1080 0.3760; 0.8865 0.1051 0.6221; 0.8482 0.1244 0.8644; 0.8076 0.3434 0.1799; 0.9278 0.3434 0.4291; 0.8221 0.3445 0.6694; 0.9283 0.3448 0.9263; 0.8813 0.6106 0.1253; 0.8642 0.6044 0.3755; 0.9153 0.6216 0.6250; 0.8638 0.6082 0.8770; 0.8167 0.8409 0.1771; 0.9349 0.8443 0.4207; 0.8166 0.8441 0.6841; 0.9276 0.8330 0.9352"}}, "notes_on_the_results": {"doubts": ["The cell that is listed as tetragonal is so only on average. It has distorted with the cell's own period, and only 48% of the Hf and Zr that could have eight bonds keep them. An undistorted tetragonal phase would lie higher.", "In LDA, the Pbcn phase relaxed to a structure nearer to the tetragonal phase. It ended 0.26 Å rms from the pure tetragonal phase, with 0 atoms over 0.7 Å from its sites, and 14% of the way to the antipolar phase."]}, "run_times": ["one phase's search with PET-MAD, and its r²SCAN+rVV10 relaxations in our DFT code, 20 runs (94 atoms): 480 to 5,593 s each on 8 vCPUs (AMD EPYC, Intel Xeon).", "tighter r²SCAN+rVV10 relaxations of the phases in our DFT code, 15 runs (94 atoms): 58 to 580 s each on 8 vCPUs (AMD EPYC, Intel Xeon).", "r²SCAN+rVV10 single points in our DFT code, with a search for lower electronic states and Bader charges (94 atoms): 1,510 s on 16 vCPUs (Intel Xeon).", "the phases, bands and saddle relaxed again in r²SCAN, in our DFT code, with steps from PET-MAD (94 atoms): 5,677 s on 8 vCPUs (Intel Xeon).", "tighter r²SCAN relaxations of the phases in our DFT code (94 atoms): 1,377 s on 8 vCPUs (Intel Xeon).", "r²SCAN single points in our DFT code, with a search for lower electronic states (94 atoms): 742 s on 8 vCPUs (AMD EPYC).", "the phases, bands and saddle relaxed again in PBEsol, in our DFT code, with steps from PET-MAD (94 atoms): 4,307 s on 8 vCPUs (Intel Xeon).", "tighter PBEsol relaxations of the phases in our DFT code (94 atoms): 432 s on 8 vCPUs (Intel Xeon).", "PBEsol single points in our DFT code, with a search for lower electronic states (94 atoms): 416 s on 8 vCPUs (Intel Xeon).", "the phases, bands and saddle relaxed again in LDA, in our DFT code, with steps from PET-MAD (94 atoms): 3,273 s on 8 vCPUs (AMD EPYC).", "tighter LDA relaxations of the phases in our DFT code (94 atoms): 361 s on 8 vCPUs (Intel Xeon).", "LDA single points in our DFT code, with a search for lower electronic states (94 atoms): 467 s on 8 vCPUs (AMD EPYC).", "HSE06 single points in our DFT code, with a search for lower electronic states (94 atoms): 2,607 s on 16 vCPUs (AMD EPYC).", "r²SCAN+rVV10 single points in our DFT code, with a search for lower electronic states, 2 runs (94 atoms): 150 to 209 s each on 16 vCPUs (AMD EPYC, Intel Xeon)."]}